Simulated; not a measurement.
{"formula": "C7H10N2O2", "space_group": "P-1", "property": "band gap", "method": {"name": "HSE06, without phonons or spin–orbit coupling, but for the values that name the coupling", "program": "dft", "known_error": "In our tests on crystals of molecules or rare-gas atoms, HSE06's gap was 2 to 4.6 eV narrower than our G₀W₀'s and 3.8 narrower than one measured band gap, though 0.3 above one edge of absorption."}, "notes": ["HSE06's band edges were sought on its k-mesh, at points where the ground state's bands lie at or near their edges, and where its own levels pointed to a narrower gap. So a place that symmetry doesn't fix is usually taken from those bands, and is only rough.", "Coordinates of k are in the reciprocal axes of the conventional cell."], "values": {"band_gap_eV": 4.62, "gap_type": "indirect, but nearly direct", "valence_top_at": "near k = (0.39, 0.33, −0.53)", "conduction_bottom_at": "zone-boundary point k = (0, 0.5, −0.5)", "least_direct_gap_eV": 4.65, "least_direct_gap_at": "zone-boundary point k = (0, 0.5, −0.5)", "band_gap_with_spin_orbit_eV": 4.62}, "structure": {"cell": {"a": 7.17, "b": 7.59, "c": 7.885, "alpha": 107.25, "beta": 116.01, "gamma": 98.63}, "sites": [["C", "2i", 0.014, 0.2727, 0.0088], ["C", "2i", 0.0405, 0.1306, 0.8631], ["C", "2i", 0.0991, 0.186, 0.4369], ["C", "2i", 0.1282, 0.0335, 0.2898], ["C", "2i", 0.2483, 0.6272, 0.8906], ["C", "2i", 0.3746, 0.9292, 0.1812], ["C", "2i", 0.4861, 0.7562, 0.5343], ["H", "2i", 0.0724, 0.8545, 0.6055], ["H", "2i", 0.0942, 0.5126, 0.7705], ["H", "2i", 0.1482, 0.3278, 0.4333], ["H", "2i", 0.2023, 0.1521, 0.8826], ["H", "2i", 0.2005, 0.1992, 0.5945], ["H", "2i", 0.3224, 0.7014, 0.8252], ["H", "2i", 0.3614, 0.5646, 0.9795], ["H", "2i", 0.3321, 0.7848, 0.4962], ["H", "2i", 0.4942, 0.6447, 0.5962], ["H", "2i", 0.4952, 0.7039, 0.3955], ["O", "2i", 0.163, 0.4187, 0.1573], ["O", "2i", 0.441, 0.0464, 0.7951], ["N", "2i", 0.2002, 0.7662, 0.0251], ["N", "2i", 0.3327, 0.0632, 0.3114]], "relaxed_in": "r²SCAN+rVV10", "starting_structure": "a measured one from the Crystallography Open Database"}, "ground_state": {"method": "r²SCAN+rVV10", "program": "dft", "energy_above_hull_meV_per_atom": 139, "band_gap_eV": 3.79, "magnetic_order": "none"}, "notes_on_the_results": {"notes": ["Spin–orbit coupling doesn't change the gap in r²SCAN on this structure, and so is taken not to change HSE06's.", "The remaining notes are on the crystal's structure and ground state.", "Its volume ends 9% smaller than in the measured structure from which it began. The calculation leaves out thermal and zero-point expansion."]}, "run_times": {"this_property": ["HSE06 single point with band energies (42 atoms, 18 k-points, bands at 7 k-points): 12 s on 16 vCPUs (AMD EPYC).", "r²SCAN single point, 2 runs (42 atoms): 9 s (36 k-points) and 11 s (150 k-points) on 16 vCPUs.", "r²SCAN single point with band energies, 2 runs (42 atoms, 36 k-points): 5 s (bands at 22 k-points) and 18 s (bands at 126 k-points) on 16 vCPUs.", "r²SCAN+SOC single point with band energies (42 atoms, 36 k-points, with a search for the band edges over many further k-points): 10 s on 16 vCPUs (AMD EPYC).", "Together these used 17 vCPU-minutes.", "Of these, the runs added for a study of the band edges with spin–orbit coupling (methods run: r²SCAN, r²SCAN+SOC) used 14 vCPU-minutes.", "A calculation may also rest on runs that weren't added for it."]}}